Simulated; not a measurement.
{"formula": "RbYTe2O8", "space_group": "C2/c", "property": "electric field gradients and quadrupole couplings", "method": {"name": "r²SCAN", "program": "dft", "known_error": "In our tests on 74 crystals, 83 quadrupole couplings of various elements lay typically 10% from the measured ones, and within 25% four times in five, though small ones can be far off."}, "notes": ["The gradients are for atoms at rest. Vzz is the tensor's principal value of largest size. A coupling is the size of eQVzz/h, for the isotope's tabulated quadrupole moment Q (Stone, IAEA, INDC(NDS)-0833, 2021). A site's number counts its element's sites in the structure's order.", "Spin–orbit coupling is left out, which can move the gradients at and beside Te. In our tests it moved some heavy elements' by next to nothing, and Bi's in Bi₂Se₃ by over half.", "The remaining notes are on the crystal's structure and ground state.", "The gap in r²SCAN is typically 20 to 30% too narrow, by our tests."], "caution": "Some of these results are doubtful; see the notes after them.", "structure": {"cell": {"a": 10.618, "b": 10.719, "c": 7.262, "beta": 129.34}, "sites": [["Rb", "4e", 0, 0.1996, 0.25], ["Y", "4e", 0, 0.786, 0.25], ["Te", "8f", 0.1919, 0.489, 0.6985], ["O", "8f", 0.0219, 0.3912, 0.9681], ["O", "8f", 0.1268, 0.083, 0.6856], ["O", "8f", 0.1829, 0.4295, 0.4331], ["O", "8f", 0.2225, 0.1612, 0.1379]], "relaxed_in": "r²SCAN", "starting_structure": "a guess, made by putting other elements into another crystal's structure, and relaxing or resizing it with learned potentials"}, "values": {"sites": {"Rb": {"Vzz_1e21_V_per_m2": 1.03, "asymmetry": 0.42, "Vzz_axis": "towards a neighbouring O", "isotope": "87Rb", "quadrupole_coupling_size_MHz": 3.31, "highest_NQR_line_MHz": 1.71}, "Y": {"Vzz_1e21_V_per_m2": 3.22, "asymmetry": 0.64}, "Te": {"Vzz_1e21_V_per_m2": 12.6, "asymmetry": 0.95}, "O1": {"Vzz_1e21_V_per_m2": -11.3, "asymmetry": 0.78, "isotope": "17O", "quadrupole_coupling_size_MHz": 7.02, "highest_NQR_line_MHz": 1.93}, "O2": {"Vzz_1e21_V_per_m2": 14.0, "asymmetry": 0.12, "isotope": "17O", "quadrupole_coupling_size_MHz": 8.67, "highest_NQR_line_MHz": 2.59}, "O3": {"Vzz_1e21_V_per_m2": 14.9, "asymmetry": 0.55, "isotope": "17O", "quadrupole_coupling_size_MHz": 9.21, "highest_NQR_line_MHz": 2.63}, "O4": {"Vzz_1e21_V_per_m2": 13.9, "asymmetry": 0.13, "isotope": "17O", "quadrupole_coupling_size_MHz": 8.62, "highest_NQR_line_MHz": 2.58}}}, "ground_state": {"method": "r²SCAN", "program": "dft", "energy_above_hull_meV_per_atom": 0, "magnetic_order": "none"}, "notes_on_the_results": {"notes": ["Where the asymmetry is near 1, Vzz's sign and axis say little."]}, "run_times": {"this_property": ["r²SCAN single point with electric field gradients (24 atoms, 5×5×5 k-mesh): 18 s on 16 vCPUs (Intel Xeon)."]}}